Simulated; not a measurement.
{"formula": "LiAlSi2O6·H2O", "space_group": "P1", "property": "refractive index and optical absorption", "method": {"name": "r²SCAN by independent particles, moved to HSE06's gap, without excitons, local fields, phonons or spin–orbit coupling", "program": "dft", "known_error": "In our tests on 54 crystals with direct gaps over 1.2 eV, it missed the refractive index measured below the gap by 3% on average, while Abbe numbers were about a quarter too high, and absorption near the edge was often only half the measured."}, "notes": ["The onsets share the error of HSE06's gap. In our tests on 19 crystals other than halides to which it gave over 6 eV, HSE06 missed the measured gap, mostly an edge of absorption, by 0.65 eV on average, and was usually too narrow.", "The remaining notes are on the crystal's structure and ground state.", "The gap in r²SCAN is typically 20 to 30% too narrow, by our tests."], "caution": "The crystal's structure or ground state is in some doubt; see the notes after the results.", "values": {"refractive_index_at_long_wavelengths": 1.5, "electronic_permittivity": 2.25, "refractive_index_at_589_nm": 1.51, "refractive_index_at_589_nm_by_polarisation": {"nearly perpendicular to the ac plane": 1.5, "at 3° from a": 1.51, "at 8° from c": 1.51}, "birefringence_at_long_wavelengths": 0.016, "birefringence_at_589_nm": 0.016, "abbe_number": 84, "onset_of_direct_absorption_at_1_per_μm_eV": 7.91, "onset_above_band_gap_eV": 1.08, "onset_of_direct_absorption_at_10_per_μm_eV": 8.65, "direct_absorption_at_589_nm_per_μm": 0, "efficiency_of_an_ideal_solar_cell_0.5_μm_thick_by_direct_absorption_percent": 0.0}, "measured": ["Measured on LiAlSi2O6(H2O) (bikitaite, P21/m): refractive index 1.51 (at 589 nm, least principal value).", "Measured on LiAlSi2O6(H2O) (bikitaite): refractive index 1.521 (at 589 nm, middle principal value)."], "structure": {"cell": {"a": 4.932, "b": 7.627, "c": 8.593, "alpha": 114.5, "beta": 90.02, "gamma": 90.13}, "sites": [["Li", "1a", 0, 0, 0], ["Li", "1a", 0.4977, 0.7185, 0.386], ["Al", "1a", 0.0086, 0.9348, 0.3195], ["Al", "1a", 0.496, 0.9648, 0.7994], ["H", "1a", 0.2962, 0.3791, 0.217], ["H", "1a", 0.4366, 0.3867, 0.379], ["H", "1a", 0.7936, 0.3356, 0.1704], ["H", "1a", 0.9391, 0.33, 0.0103], ["Si", "1a", 0.4286, 0.3851, 0.8073], ["Si", "1a", 0.5089, 0.8082, 0.0793], ["Si", "1a", 0.9305, 0.3687, 0.5957], ["Si", "1a", 0.9962, 0.7742, 0.5921], ["O", "1a", 0.0319, 0.1793, 0.4408], ["O", "1a", 0.1127, 0.4141, 0.7668], ["O", "1a", 0.3173, 0.8252, 0.6113], ["O", "1a", 0.3307, 0.8384, 0.2468], ["O", "1a", 0.3727, 0.9137, 0.9687], ["O", "1a", 0.457, 0.43, 0.2885], ["O", "1a", 0.4536, 0.2076, 0.858], ["O", "1a", 0.5337, 0.5772, 0.9658], ["O", "1a", 0.612, 0.3544, 0.64], ["O", "1a", 0.8112, 0.8936, 0.1378], ["O", "1a", 0.8403, 0.9011, 0.7698], ["O", "1a", 0.869, 0.8131, 0.4351], ["O", "1a", 0.9568, 0.2873, 0.1012], ["O", "1a", 0.9549, 0.5461, 0.54]], "relaxed_in": "r²SCAN", "starting_structure": "a measured one from the Crystallography Open Database"}, "ground_state": {"method": "r²SCAN", "program": "dft", "energy_above_hull_meV_per_atom": 2, "magnetic_order": "none"}, "notes_on_the_results": {"notes": ["Every transition is moved up by 1.19 eV, which makes the least direct gap 6.86 eV, as in HSE06. The band gap in HSE06 is 6.84 eV, and without phonons nothing is absorbed between the two.", "The transition across r²SCAN's least direct gap, at Γ, is forbidden or nearly so: its Kane energy 2|p|²/m is under 0.01 eV. The first transition at that point whose mean Kane energy is 1 eV or more lies 1.30 eV higher.", "Direct absorption that is under 1 per μm, but can still matter in a thick piece, begins at the least direct gap of 6.86 eV.", "Some polarisation reaches 1 per μm at 7.85 eV, and at 8.16 eV all of them do, a spread of 0.31 eV. The first polarisation lies at 20° from a and the last at 13° from b, 84° apart.", "Up to 14 eV, the mean ε₂, smoothed, has a peak of 2.3 at 13.5 eV.", "The remaining notes are on the crystal's structure and ground state.", "Learned potentials relaxed some other structures of this formula and put them higher, and DFT didn't calculate them, so one may still be lower."]}, "run_times": {"this_property": ["HSE06 single point with band energies (26 atoms, 24 k-points, bands at 4 k-points): 31 s on 16 vCPUs (AMD EPYC).", "r²SCAN single point with independent-particle optics, 2 runs (26 atoms, 60 k-points): 15 s (1 k-point for the optics, 49 empty bands) and 3.2 min (73 empty bands) on 16 vCPUs (AMD EPYC).", "Together these used 63 vCPU-minutes."]}}